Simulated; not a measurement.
{"formula": "MgCO3", "space_group": "R-3c", "property": "the electronic and static permittivities, Born charges and optical vibrations at Γ", "method": {"name": "the dielectric response, starting from the crystal as relaxed in PBEsol", "program": "our DFT code", "run_in": "PBEsol", "as_run": ["Our DFT code calculated the response to a field and the vibrations at Γ by perturbation theory in PBEsol, for the relaxed crystal."], "by_quantity": ["birefringence: PBEsol, of the electrons alone, at long wavelengths; in size", "refractive index: PBEsol, of the electrons alone, at long wavelengths"], "in_general": "Perturbation theory gives the electronic permittivity and, except in most magnets, the Born charges. Where it can't take the ground state's functional, another stands in. Harmonic vibrations give the ions' part. Against measurements, r²SCAN's electronic permittivity was typically 5% off (HSE06's 2%), at worst 31% high or 66% low, and the top frequency 3%. Across 120 crystals, r²SCAN's static permittivity was typically 4% off below 20, and 21% above. Our DFT code gives the electrons' response and force constants. A repeat uses VASP. Our own scripts take slopes where runs give only forces or Berry phases, impose symmetry and sum rules, find the modes, and apply Gonze and Lee's formulas."}, "notes": ["Our DFT code calculated the response to a field and the vibrations at Γ by perturbation theory in PBEsol, for the relaxed crystal."], "structure": {"cell": {"a": 4.649, "c": 14.932}, "sites": [["Mg", "6b", 0, 0, 0], ["C", "6a", 0, 0, 0.25], ["O", "18e", 0.2772, 0, 0.25]], "relaxed_in": "PBEsol", "starting_structure": "a measured one from the Crystallography Open Database"}, "values": {"electronic_permittivity": 2.82, "static_permittivity": 6.9, "refractive_index": 1.678, "birefringence": 0.192, "lowest_optical_vibration_at_Γ_in_cm⁻¹": 210, "highest_vibration_at_Γ_without_the_longitudinal_shift_in_cm⁻¹": 1443, "highest_vibration_at_Γ_with_the_longitudinal_shift_in_cm⁻¹": 1583}, "notes_on_the_results": {"notes": ["Electronic permittivity ε∞, with the ions held: 3.03 in the plane of a and b and 2.40 along c, with a mean of 2.82. Well below the gap and above the vibrations, the mean gives a refractive index of 1.678, and the birefringence is 0.192, with the lower index for a field along c.", "Born charges in e, as means over directions: Mg +2.23, C +2.20 (principal values +0.48, +3.06 and +3.06), O −1.48 (principal values −2.41, −1.21 and −0.81).", "Static permittivity, with the ions free and the cell held: 7.47 in the plane of a and b and 5.78 along c, with a mean of 6.91. Of the 4.09 that the ions add to the mean, 1.64 comes from the vibration at 359 cm⁻¹ (kinetic energy 58% Mg and 38% O), 0.71 from that at 223 cm⁻¹ (66% O and 33% Mg) and 0.58 from that at 219 cm⁻¹ (83% O and 17% Mg). The polar vibrations' mean frequency, weighted by what each adds and taken over inverse squares, is 301 cm⁻¹.", "Optical vibrations at Γ, without the longitudinal shift, run from 210 to 1443 cm⁻¹, and number 27. The lowest one's kinetic energy is 83% O and 17% C, and the highest one's 74% C and 26% O. With the field that a long polar wave brings, the highest frequency in any direction is 1583 cm⁻¹."]}, "run_times": {"this_calculation": ["Our DFT code, PBEsol DFPT Γ-point phonons, permittivity and Born charges with their ground state (10 atoms, 100 k-points): 69 s on 4 vCPUs (Intel Xeon)."]}}